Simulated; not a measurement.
{"formula": "V", "space_group": "Im-3m", "property": "orbital make-up of the electronic states", "method": {"name": "r²SCAN, with Löwdin's projections of the states", "program": "our DFT code", "known_error": "In our tests on 61 crystals, our DFT code and VASP agreed within 0.05 eV on a centre and 1 point on a share nine times in ten, but another choice of orbitals often changes a share by 10 to 60% of itself, and typically moves a centre by 0.1 eV, or by 0.3 for an early metal's d and 0.7 for a metal's p."}, "notes": ["Our DFT code projects the states on free atoms' orbitals, made orthogonal by Löwdin's method, and our own script averages over energy, so counts and shares are approximate.", "A shell's centre is the mean energy of the middle 80% of its filled states, over all its element's atoms, and its marks are the means around their 10% and 90% points. Its count includes its share of the bonds, so a formally empty shell has one too.", "Energies are from the Fermi level, and states are counted down to −17 eV. A shell may have gaps between its marks, so its centre is a mean and needn't be a level. Weight in a distant band can pull a mark far out, and the centre too.", "Densities of states are of both spins, and are converged to about 5%, except beside narrow peaks and in dips. Those at the Fermi level are averaged over about 0.1 eV, so beside a steep edge they take in its tail.", "The rest of the states lies in shells that aren't named, such as most elements' outer s, or in no orbital, as between the atoms. Most metals' empty p shells aren't projected on, so their neighbours' counts and shares take in part of that weight."], "values": {"filled_shells": {"V 3d": {"electrons_per_atom": 4.0, "centre_eV": -1.33, "lower_mark_eV": -2.9, "upper_mark_eV": -0.2}}, "states_at_the_fermi_level_per_eV_per_atom": 1.67, "mean_states_per_eV_per_atom_in_ranges_from_the_fermi_level": {"−1.5 to 0 eV": 1.82, "−0.3 to 0 eV": 2.08, "0 to 0.3 eV": 1.4, "0 to 1.5 eV": 0.74}, "shares_at_the_fermi_level_percent": {"V 3d": 87, "the rest": 13}, "states_at_the_fermi_level_per_eV_per_atom_of_its_element": {"V 3d": 1.45}}, "structure": {"cell": {"a": 2.982}, "sites": [["V", "2a", 0, 0, 0]], "relaxed_in": "r²SCAN", "starting_structure": "a measured one from the Crystallography Open Database"}, "ground_state": {"method": "r²SCAN", "program": "our DFT code", "energy_above_hull_meV_per_atom": 0, "magnetic_order": "none"}, "notes_on_the_results": {"notes": ["Within 1.5 eV of the Fermi level the density of states, per eV and atom and averaged over about 0.1 eV, is highest (2.29) at −1.20 eV. It stays above half of that from −1.38 to +0.33 eV. Within 1.5 eV of the Fermi level it is lowest (0.43) at +0.85 eV."]}, "run_times": {"this_property": ["Our DFT code, r²SCAN single point with density of states (1 atom, 17×17×17 k-mesh, 31×31×31 k-mesh for the density of states): 5 s on 4 vCPUs (AMD EPYC)."]}}